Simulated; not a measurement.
{"formula": "WO3", "space_group": "P-42_1m", "property": "a calculation that gave no result", "of": {"calculation": "a search for hops in a learned potential", "settings": {"ion": "O", "by": "interstitial"}}, "method": {"name": "a search for hops in a learned potential, for the crystal as relaxed in r²SCAN", "program": "UPET 0.3.1, and the DFT code"}, "notes": ["The remaining notes are on the crystal's structure and ground state.", "The gap in r²SCAN is typically 20 to 30% too narrow, by our tests."], "structure": {"cell": {"a": 7.563, "c": 3.901}, "sites": [["W", "4e", 0.2309, 0.7309, 0.0599], ["O", "4e", 0.2437, 0.7437, 0.5093], ["O", "8f", 0.0057, 0.2509, 0.005]], "relaxed_in": "r²SCAN", "starting_structure": "a calculated one from the Materials Project"}, "ground_state": {"method": "r²SCAN", "program": "dft", "energy_above_hull_meV_per_atom": 0, "magnetic_order": "none"}, "notes_on_the_results": {"notes": ["No barrier is given for interstitial O, since the search in the learned potential failed to reach the saddle of a hop that may decide the barrier, and a second search, in PET-OMat, gave no sound path either. So DFT had no sound path to calculate. The search ran in the learned potential PET-MAD, in a supercell of 64 atoms that repeats every 10.7 Å, with the crystal's lattice held. The interstitial and its saddles were then relaxed again in a cell of 320 atoms (15.6 Å), whose energies are given. The potential has no notion of charge. The interstitial can rest in several forms. Form A is at (0.18, 0.09, 0.60), with 1 W at 1.89 Å and 1 O at 1.45 Å. Form B, which is as low, is at (0.12, 0.32, 0.61), with 1 W at 1.90 Å and 1 O at 1.45 Å. Form C, which is 0.09 eV higher, is at (0.34, 0.09, 0.59), with 1 W at 1.89 Å and 1 O at 1.45 Å. Form D, which is 0.14 eV higher, is at (0.41, 0.05, 0.16), with 1 W at 1.90 Å and 1 O at 1.44 Å. Energies are counted from the interstitial's lowest form. The interstitial's lowest hops are one from form A to form C, of 1.21 Å along a, with its saddle at 0.11 eV; one from form A to form B, in which 2 atoms move together, by 1.38 and 1.26 Å, at 0.20 eV; one from form C to form C, of 0.83 Å along ⟨110⟩, at 0.21 eV; one from form C to form D, of 1.79 Å, at 1.02 eV; one from form A to form D, in which 2 atoms move together, by 1.80 and 1.41 Å, at 1.21 eV in the smaller cell. A saddle that is given only for the smaller cell couldn't be followed into the larger. Of 40 candidate hops, 7 were followed to a saddle, and 2 of those proved to be several hops in a row. As the potential relaxes them, without DFT, the hops that it followed to a saddle cross the crystal along c at 1.21 eV, which is at best an upper limit. That figure doesn't count as a value. As the potential relaxes it, a form of the interstitial has equivalent places 0.7 Å apart, which the search counts as one. No saddle was sought for the step between them, so if the path needs that step, the barrier may be higher. Halfway along, and roughly relaxed by the potential in the smaller cell, one hop whose saddle wasn't reached lies at 0.31 eV. The search broke down there, so that is no result. Its band had its highest image at 7.37 eV when given up, which is no result either. Every barrier, place, length and energy here, but the perfect crystal's, comes from structures that the learned potential relaxed and DFT didn't. Fixed settings of the search for hops, unless a run says otherwise: BFGS relaxes the defect's forms to 0.015 eV/Å or for 150 steps, whichever comes first. Each hop is first relaxed halfway along, in up to 5 of the roomiest ways past the atoms in between. Only hops that may bear on a barrier, and a few more, get a band, by one of those ways. Another way gets one only if its middle lies below that band's top, so a lower way can be missed. A band starts with 5 to 9 images between its ends, and has springs of 1 eV/Å² and the improved tangent. FIRE moves it to 0.3 eV/Å or for 25 steps, and then, with its top image climbing and looser limits for the others, to 0.04 eV/Å or for 80 steps. A band that passes a resting place is split there. A top image that hasn't settled is then moved on its own, by BFGS. A hop is given up if its ends relax to other places, if over 0.12 eV/Å is left on its top image, or if an atom jumps over 2.2 Å between images. In a larger cell BFGS relaxes each form and saddle to 0.01 eV/Å or for 110 steps, with a saddle kept from moving along its band. Any band still running 120 minutes into the search is stopped, and so is any relaxation at 180 minutes. Within one search, any second potential only recalculates the energies, with no atom moved, and its figures aren't given here."]}, "run_times": {"this_calculation": ["The learned potential PET-MAD, relaxations and nudged elastic bands for an interstitial's hops, then single points of the smaller cell in PET-OMat (65 atoms, at least 7 paths, minima and saddles relaxed again with 321 atoms): 87 min on 16 vCPUs (AMD EPYC).", "The learned potential PET-OMat, relaxations and nudged elastic bands for an interstitial's hops, unfinished (65 atoms): 23 s on 16 vCPUs (AMD EPYC).", "Together these used 23 vCPU-hours."]}}